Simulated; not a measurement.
{"formula": "Fe2As3", "space_group": "R-3c", "property": "Bader charges", "method": {"name": "r²SCAN, with Bader's analysis of the density", "program": "our DFT code", "known_error": "In our tests on over 100 crystals, our DFT code's and VASP's mean charges of an element differed by 0.01 e in the median, and by about 0.3 e at most, in perchlorates, where our DFT code's match a calculation with all the electrons."}, "notes": ["A Bader charge is not an oxidation state: in a salt it's usually smaller, and in an alloy it also counts how the atoms share the space.", "Our own script averages the atoms' charges, and gives any maximum of the density on a bond between two like atoms of a non-metal or metalloid to those atoms.", "Electrons between the atoms, as in an electride, count as an atom's unless the density has a maximum there.", "The remaining notes are on the crystal's structure and ground state.", "r²SCAN puts the magnetic metals Cr, Fe and Co too low in energy beside many of their compounds, so one that has been made can seem unstable, most of all where that element is among its competing phases.", "r²SCAN can give a metal moments that are too large, or that the real one lacks, and can choose the wrong order."], "values": {"mean_charges_e": {"Fe": 0.39, "As": -0.26}, "mean_basin_volumes_Å3": {"Fe": 10.8, "As": 19.3}}, "structure": {"cell": {"a": 5.979, "c": 15.41}, "sites": [["Fe", "12c", 0, 0, 0.1644], ["As", "18e", 0.3426, 0, 0.25]], "relaxed_in": "r²SCAN", "starting_structure": "a guess, made by putting other elements into a known structure and scaling its cell"}, "ground_state": {"method": "r²SCAN", "program": "our DFT code", "energy_above_hull_meV_per_atom": 110, "magnetic_order": "antiferromagnetic"}, "run_times": {"this_property": ["Our DFT code, r²SCAN single point with Bader charges (10 atoms, 9×9×9 k-mesh, spin-polarised): 53 s on 16 vCPUs (AMD EPYC)."]}}